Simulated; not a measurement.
{"formula": "C16H12ClFO2S", "space_group": "P-1", "property": "refractive index and optical absorption", "method": {"name": "r²SCAN+rVV10 by independent particles, moved to HSE06's gap, without excitons, local fields, phonons or spin–orbit coupling", "program": "dft", "known_error": "In our tests on three crystals of molecules or rare-gas atoms the refractive index was 6 to 9% too high, partly because their relaxed cells are denser than the measured ones."}, "notes": ["Local fields, which are strong in a molecule or a molecular ion, would lower the index most along its bonds, and can halve the birefringence, though they hardly changed a carbonate's.", "The onsets rest on HSE06's gap, which is too narrow in such crystals, and leave out excitons, which lower a real edge and so take back much of that error, or reverse it. In our two tests, that gap lay 0.3 and 0.4 eV above the measured edge of absorption.", "The remaining notes are on the crystal's structure and ground state.", "In a crystal of molecules, the gap in r²SCAN+rVV10 was typically 35 to 45% narrower than by G₀W₀ in our tests."], "structure": {"cell": {"a": 7.192, "b": 9.306, "c": 10.618, "alpha": 101.02, "beta": 100.99, "gamma": 105.22}, "sites": [["C", "2i", 0.0939, 0.3621, 0.4019], ["C", "2i", 0.1566, 0.7078, 0.2845], ["C", "2i", 0.1783, 0.6811, 0.1556], ["C", "2i", 0.216, 0.8594, 0.356], ["C", "2i", 0.2153, 0.1146, 0.8633], ["C", "2i", 0.2244, 0.0479, 0.7373], ["C", "2i", 0.235, 0.3392, 0.3159], ["C", "2i", 0.2562, 0.805, 0.1044], ["C", "2i", 0.2676, 0.2732, 0.9042], ["C", "2i", 0.2803, 0.1396, 0.6516], ["C", "2i", 0.2821, 0.0668, 0.5187], ["C", "2i", 0.2968, 0.9844, 0.3068], ["C", "2i", 0.3184, 0.9575, 0.1771], ["C", "2i", 0.3285, 0.3681, 0.8245], ["C", "2i", 0.3318, 0.2999, 0.6975], ["C", "2i", 0.3393, 0.118, 0.4142], ["H", "2i", 0.0441, 0.6317, 0.6577], ["H", "2i", 0.0517, 0.2658, 0.4463], ["H", "2i", 0.0934, 0.6146, 0.3262], ["H", "2i", 0.1357, 0.5646, 0.0945], ["H", "2i", 0.1604, 0.4675, 0.4819], ["H", "2i", 0.1676, 0.2411, 0.2292], ["H", "2i", 0.1708, 0.0448, 0.9297], ["H", "2i", 0.1919, 0.9244, 0.7058], ["H", "2i", 0.2958, 0.4415, 0.2823], ["H", "2i", 0.3669, 0.4919, 0.8593], ["H", "2i", 0.3731, 0.3736, 0.6334], ["H", "2i", 0.3855, 0.0506, 0.1366], ["O", "2i", 0.206, 0.9091, 0.4831], ["O", "2i", 0.4087, 0.6989, 0.6811], ["S", "2i", 0.4556, 0.3085, 0.4091], ["Cl", "2i", 0.2792, 0.7648, 0.942], ["F", "2i", 0.2571, 0.3377, 0.0267]], "relaxed_in": "r²SCAN+rVV10", "starting_structure": "a measured one from the Crystallography Open Database"}, "values": {"refractive_index_at_long_wavelengths": 1.9, "electronic_permittivity": 3.6, "refractive_index_at_589_nm": 1.99, "refractive_index_at_589_nm_by_polarisation": {"at 22° from a": 1.61, "at 25° from b": 1.96, "at 24° from c": 2.34}, "birefringence_at_long_wavelengths": 0.568, "birefringence_at_589_nm": 0.724, "abbe_number": 11, "onset_of_direct_absorption_at_1_per_μm_eV": 3.5, "onset_above_band_gap_eV": 0.05, "onset_of_direct_absorption_at_10_per_μm_eV": 3.57, "direct_absorption_at_589_nm_per_μm": 0, "efficiency_of_an_ideal_solar_cell_0.5_μm_thick_by_direct_absorption_percent": 1.3}, "ground_state": {"method": "r²SCAN+rVV10", "program": "dft", "energy_above_hull_meV_per_atom": 248, "magnetic_order": "none"}, "notes_on_the_results": {"notes": ["Every transition is moved up by 0.67 eV, which makes the least direct gap 3.50 eV, as in HSE06. The band gap in HSE06 is 3.44 eV, and without phonons nothing is absorbed between the two.", "The transition across r²SCAN+rVV10's least direct gap, at Γ, is forbidden or nearly so: its Kane energy 2|p|²/m is under 0.01 eV. The first transition at that point whose mean Kane energy is 1 eV or more lies 0.15 eV higher. But absorption is strong just above that gap, so the transition across the least direct gap doesn't describe the edge.", "Some polarisation reaches 1 per μm at 3.50 eV, and at 4.19 eV all of them do, a spread of 0.69 eV. The first polarisation lies at 26° from c and the last at 38° from a, 71° apart.", "Up to 10 eV, the mean ε₂, smoothed by 0.1 eV, has 5 peaks, of which the lowest in energy and the most prominent are 7.5 at 3.7 eV, 2.9 at 5.2 eV, 3.4 at 5.9 eV and 3.2 at 6.3 eV.", "The remaining notes are on the crystal's structure and ground state.", "Its volume ends 5% smaller than in the measured structure from which it began. The calculation leaves out thermal and zero-point expansion."]}, "run_times": {"this_property": ["HSE06 single point with band energies (66 atoms, 18 k-points, bands at 6 k-points): 69 s on 32 vCPUs (Intel Xeon).", "r²SCAN+rVV10 single point with independent-particle optics (66 atoms, 36 k-points, 266 bands, k·p interpolation between the k-points): 55 s on 16 vCPUs (Intel Xeon).", "r²SCAN+rVV10 single point with independent-particle optics (66 atoms, 36 k-points, 1 k-point for the optics, 92 empty bands): 49 s on 16 vCPUs (Intel Xeon).", "Together these used 65 vCPU-minutes."]}}